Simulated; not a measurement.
{"formula": "Zr5S4", "space_group": "I4/m", "property": "relaxed structure and formation energy", "method": {"name": "r²SCAN", "program": "dft", "known_error": "On compounds other than oxides and halides in our tests, it missed measured formation enthalpies by 0.06 eV per atom and volumes by 1.6% on average. Its competing phases and elements may have used any of our builds. Put on one zero, their energies agreed within 0.13 meV per atom in nine of ten, but about one magnetic run in fifty ended in another state."}, "notes": ["A learned potential took the relaxation's first steps, and DFT finished it. No distortion of lower symmetry was looked for, except any that an order of spins or orbitals brings, so the crystal may be unstable against one.", "The hull is built from a list of measured and predicted phases of these elements, in the same method. Most of those were relaxed by a learned potential and then loosely by DFT, which in a few left the potential's cell as it was.", "In our tests the cohesive energies of 22 transition metals missed by 0.4 eV per atom on average, and a compound carries its elements' errors in proportion.", "The states at the Fermi level are averaged over about 0.1 eV.", "A label such as Zr1 counts that element's sites, in the structure's order.", "The formation energy is relative to ω-Zr (lower in r²SCAN than its usual form) and orthorhombic S₈."], "values": {"formation_energy_eV_per_atom": -1.446, "energy_above_hull_meV_per_atom": 210, "cohesive_energy_eV_per_atom": 5.92, "band_gap_eV": 0.0, "states_at_fermi_level_per_eV_per_atom": 0.71, "unenhanced_sommerfeld_coefficient_mJ_per_K2_per_mol_of_atoms": 1.67, "density_g_per_cm3": 5.24, "volume_Å3_per_atom": 20.57, "magnetic_order": "none", "dimensions_of_bonding": 3, "is_polar": false, "nearest_neighbours_Å": {"Zr–S": 2.64}, "neighbours": {"Zr1": "4 S at 2.72 Å and 10 Zr (8 at 3.02 and 2 at 3.56 Å)", "Zr2": "5 S (2 at 2.64, 1 at 2.67 and 2 at 2.69 Å) and 8 Zr at 3.02 to 3.56 Å", "S": "6 Zr at 2.64 to 2.72 Å"}, "lowest_mixture_of_other_formulas": [{"formula": "ZrS", "space_group": "P-6m2", "share_of_atoms": 0.667, "formation_energy_eV_per_atom": -1.859, "structure_is_by_analogy": true}, {"formula": "Zr2S", "space_group": "Pnnm", "share_of_atoms": 0.333, "formation_energy_eV_per_atom": -1.25, "structure_is_from": "the Materials Project"}], "energy_above_that_mixture_meV_per_atom": 210}, "structure": {"cell": {"a": 10.199, "c": 3.56}, "sites": [["Zr", "2a", 0, 0, 0], ["Zr", "8h", 0.2983, 0.3718, 0], ["S", "8h", 0.0617, 0.259, 0]], "relaxed_in": "r²SCAN", "before_relaxation": {"source": "a calculated one from the Alexandria database", "space_group": "I4/m", "cell": {"a": 10.251, "c": 3.561}, "sites": [["Zr", "2a", 0, 0, 0], ["Zr", "8h", 0.2984, 0.3721, 0], ["S", "8h", 0.0617, 0.2595, 0]]}}, "notes_on_the_results": {"notes": ["Through its 4 S, Zr1 shares edges with 8 Zr, and corners with 4 Zr (Zr–S–Zr 129°). Through its 5 S, Zr2 shares edges with 8 Zr, and corners with 9 Zr (Zr–S–Zr 129 to 138°).", "No other structure of this formula was found to lie lower.", "No lower state came from starting with parallel or opposed spins. The first, coarse run had moments, which died in the relaxation."]}, "run_times": {"relaxation_and_ground_state": ["The learned potential PET-MAD, first guess at the structure, which DFT may not use (9 atoms): 12 s on 4 vCPUs (AMD EPYC).", "r²SCAN single point, 7 runs (9 atoms): from 7 s (192 k-points, light settings) to 17 s (648 k-points) on 4 vCPUs (AMD EPYC), summing to 76 s.", "r²SCAN single point, 5 runs (spin-polarised, light settings): from 8 s (9 atoms, 180 k-points) to 25 s (18 atoms, 96 k-points) on 16 vCPUs (AMD EPYC), summing to 67 s.", "r²SCAN relaxation, 2 runs (9 atoms, 324 k-points, spin-polarised, 5 steps): 15 to 18 s each on 16 vCPUs (AMD EPYC).", "r²SCAN single point with band energies (9 atoms, 324 k-points, bands at 195 k-points): 10 s on 16 vCPUs (AMD EPYC).", "Together these used 35 vCPU-minutes."]}}